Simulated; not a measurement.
{"formula": "Ba6Cu11F34", "space_group": "P-1", "property": "a calculation that gave no result", "of": {"calculation": "magnetocrystalline anisotropy", "settings": {"functional": "r2SCAN", "self-consistent": false}}, "method": {"name": "magnetocrystalline anisotropy, for the crystal as relaxed in r²SCAN+U (U = 3 eV on Cu)", "program": "dft"}, "notes": ["The remaining notes are on the crystal's structure and ground state.", "In our tests on five chlorides and bromides, the gap in r²SCAN with a U was up to 1.5 eV too narrow. We have tested no fluoride, whose gap may be several eV too narrow.", "r²SCAN+U can choose the wrong magnetic order, or give one to a crystal that really has none."], "structure": {"cell": {"a": 7.455, "b": 9.992, "c": 10.24, "alpha": 83.01, "beta": 73.76, "gamma": 70.32}, "sites": [["Ba", "2i", 0.2058, 0.6368, 0.8495], ["Ba", "2i", 0.3253, 0.3465, 0.5264], ["Ba", "2i", 0.3627, 0.0926, 0.2177], ["Cu", "1a", 0, 0, 0], ["Cu", "2i", 0.1008, 0.7484, 0.5216], ["Cu", "2i", 0.1882, 0.4848, 0.2061], ["Cu", "2i", 0.1869, 0.0096, 0.683], ["Cu", "2i", 0.2639, 0.256, 0.8815], ["Cu", "2i", 0.3004, 0.7451, 0.2222], ["F", "2i", 0.0521, 0.8745, 0.199], ["F", "2i", 0.0543, 0.8713, 0.6711], ["F", "2i", 0.0734, 0.3477, 0.3016], ["F", "2i", 0.0775, 0.397, 0.7937], ["F", "2i", 0.1098, 0.1363, 0.0376], ["F", "2i", 0.1211, 0.6015, 0.403], ["F", "2i", 0.1507, 0.1457, 0.5082], ["F", "2i", 0.1881, 0.3896, 0.0196], ["F", "2i", 0.2427, 0.8967, 0.8807], ["F", "2i", 0.2788, 0.8567, 0.3642], ["F", "2i", 0.3011, 0.6195, 0.0939], ["F", "2i", 0.3272, 0.1364, 0.7311], ["F", "2i", 0.3254, 0.6185, 0.5743], ["F", "2i", 0.4281, 0.358, 0.2366], ["F", "2i", 0.4357, 0.8874, 0.604], ["F", "2i", 0.4593, 0.3826, 0.7458], ["F", "2i", 0.5021, 0.1415, 0.9326]], "relaxed_in": "r²SCAN+U (U = 3 eV on Cu)", "starting_structure": "a measured one from the Crystallography Open Database"}, "ground_state": {"method": "r²SCAN+U", "program": "dft", "energy_above_hull_meV_per_atom": 0, "magnetic_order": "antiferromagnetic"}, "notes_on_the_results": {"notes": ["The anisotropy is not settled, since second variation couldn't be solved, and self-consistent runs alone aren't made for an order of so low a symmetry. The finest k-mesh has 12 points, with a smearing of 0.05 eV."]}, "run_times": {"this_calculation": ["r²SCAN single point with force-theorem magnetic anisotropy, stopped by an error (102 atoms, 12 k-points, spin-polarised): 13 min on 16 vCPUs (AMD EPYC).", "r²SCAN single point (102 atoms, 12 k-points, spin-polarised): 3.3 min on 16 vCPUs (AMD EPYC).", "pymatgen, Ewald sums of magnetic dipoles: 1 s on 4 vCPUs (Intel Xeon).", "Together these used 4.5 vCPU-hours."]}}